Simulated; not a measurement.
{"formula": "C4H8N10O2", "space_group": "P-1", "property": "effective masses", "method": {"name": "r²SCAN+rVV10 without spin–orbit coupling or phonons, as the bare bands' conductivity masses, averaged over each edge's carriers at 300 K", "program": "The DFT code and BoltzTraP2 26.3.1"}, "notes": ["A carrier's mass is the harmonic mean over directions.", "The distance to the next band is the least at one k-point, among the states within 0.1 eV of the edge.", "A density-of-states mass gives the effective density of states at 300 K, and can lie under the conductivity mass where a band isn't parabolic.", "Values are capped at 50 mₑ. A heavier mass is only rough, and the interpolation's noise can make it far too light.", "The remaining notes are on the crystal's structure and ground state.", "In a crystal of molecules, the gap in r²SCAN+rVV10 was typically 35 to 45% narrower than by G₀W₀ in our tests."], "structure": {"cell": {"a": 7.413, "b": 8.191, "c": 8.296, "alpha": 63.01, "beta": 72.63, "gamma": 82.6}, "sites": [["C", "2i", 0.022, 0.1757, 0.1916], ["C", "2i", 0.1247, 0.7576, 0.5636], ["C", "2i", 0.3343, 0.7688, 0.019], ["C", "2i", 0.4624, 0.696, 0.7784], ["H", "2i", 0.1094, 0.1918, 0.0548], ["H", "2i", 0.1613, 0.173, 0.7169], ["H", "2i", 0.1558, 0.3965, 0.6448], ["H", "2i", 0.2506, 0.7606, 0.1539], ["H", "2i", 0.2996, 1.0025, 0.4346], ["H", "2i", 0.4351, 0.3823, 0.7227], ["H", "2i", 0.4392, 0.1524, 0.786], ["H", "2i", 0.4593, 0.3071, 0.5582], ["O", "2i", 0.1745, 0.6793, 0.462], ["O", "2i", 0.4961, 0.6071, 0.6839], ["N", "2i", 0.0169, 0.2991, 0.2635], ["N", "2i", 0.1022, 0.9528, 0.6939], ["N", "2i", 0.118, 0.4552, 0.1915], ["N", "2i", 0.1894, 0.9142, 0.5447], ["N", "2i", 0.193, 0.2758, 0.7423], ["N", "2i", 0.2308, 0.4826, 0.0352], ["N", "2i", 0.3332, 0.6377, 0.9587], ["N", "2i", 0.3969, 0.2802, 0.6982], ["N", "2i", 0.4536, 0.8973, 0.8895], ["N", "2i", 0.466, 0.1449, 0.2606]], "relaxed_in": "r²SCAN+rVV10", "starting_structure": "a measured one from the Crystallography Open Database"}, "values": {"electron_mass_mₑ": 7.0, "electron_masses_by_direction_mₑ": {"at 13° from [11−1]": 3.2, "at 17° from [1−10]": 13, "at 6° from [101]": 24}, "electron_density_of_states_mass_mₑ": 5.8, "effective_density_of_conduction_states_at_300_K_per_cm3": 3.5e+20, "conduction_bottom_at": "Γ", "distance_to_the_next_conduction_band_eV": 0.19, "hole_mass_mₑ": 49, "hole_masses_by_direction_mₑ": {"at 18° from [10−1]": 29, "at 21° from [1−10]": "over 50", "at 11° from [110]": "over 50"}, "hole_density_of_states_mass_mₑ": 15, "effective_density_of_valence_states_at_300_K_per_cm3": 1.5e+21, "valence_top_at": "Γ", "distance_to_the_next_valence_band_eV": 0.11}, "ground_state": {"method": "r²SCAN+rVV10", "program": "dft", "energy_above_hull_meV_per_atom": 317, "magnetic_order": "none"}, "notes_on_the_results": {"notes": ["Holes, whose edge lies at Γ: 29.0 mₑ at 18° from [10−1], 55 at 21° from [1−10] and 110 at 11° from [110], with a harmonic mean of 48.7. Their density-of-states mass, with all bands and valleys, is 15.1 mₑ. At the edge's own wavevector, the next band lies 0.17 eV lower. Among the states within 0.1 eV of the edge, that vertical distance falls to about 0.11 eV.", "The remaining notes are on the crystal's structure and ground state.", "Its volume ends 5% smaller than in the measured structure from which it began. The calculation leaves out thermal and zero-point expansion."], "on_the_method": {"known_error": "We have no test on crystals of molecules or on bands as narrow as its electrons' and holes', whose masses depend strongly on the functional, and whose real carriers often hop as small polarons."}}, "run_times": {"this_property": ["r²SCAN+rVV10 single point with band energies, 4 runs (48 atoms, 3×3×3 k-mesh): from 15 s (bands at 71 k-points) to 27 s (bands at 320 k-points) on 16 vCPUs (AMD EPYC), summing to 92 s.", "BoltzTraP2, band interpolation and Boltzmann transport (48 atoms, 5 bands, 344 irreducible k-points): 3 s on 4 vCPUs (Intel Xeon).", "Together these used 25 vCPU-minutes."]}}